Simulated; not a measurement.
{"formula": "CeO(SeO4)", "space_group": "C2/c", "property": "refractive index and optical absorption", "method": {"name": "r²SCAN by independent particles, moved to HSE06's gap, without excitons, local fields, phonons or spin–orbit coupling", "program": "dft", "known_error": "In our tests on 54 crystals with direct gaps over 1.2 eV, it missed the refractive index measured below the gap by 3% on average, while Abbe numbers were about a quarter too high, and absorption near the edge was often only half the measured."}, "notes": ["Local fields, which are strong in a molecule or a molecular ion, would lower the index most along its bonds, and can halve the birefringence. r²SCAN misplaces the f levels of Ce, so the transitions from or to them are unreliable.", "The onsets share the error of HSE06's gap. In our three tests on gaps that end in an empty f level, HSE06 without spin–orbit coupling lay 0 to 1.1 eV above the measured optical gap.", "Coordinates of k are in the reciprocal axes of the conventional cell.", "The remaining notes are on the crystal's structure and ground state.", "The gap in r²SCAN is typically 20 to 30% too narrow, by our tests."], "caution": "Some of these results are doubtful; see the notes after them.", "values": {"refractive_index_at_long_wavelengths": 1.8, "electronic_permittivity": 3.24, "refractive_index_at_589_nm": 1.84, "refractive_index_at_589_nm_by_polarisation": {"along b": 1.74, "perpendicular to the bc plane": 1.74, "along c": 2.03}, "birefringence_at_long_wavelengths": 0.261, "birefringence_at_589_nm": 0.29, "abbe_number": 27, "onset_of_direct_absorption_at_1_per_μm_eV": 4.4, "onset_above_band_gap_eV": 0.62, "onset_of_direct_absorption_at_10_per_μm_eV": 4.65, "direct_absorption_at_589_nm_per_μm": 0, "efficiency_of_an_ideal_solar_cell_0.5_μm_thick_by_direct_absorption_percent": 0.0}, "structure": {"cell": {"a": 8.484, "b": 8.064, "c": 8.107, "beta": 119.42}, "sites": [["Ce", "4a", 0, 0, 0], ["Se", "4e", 0, 0.3952, 0.25], ["O", "4e", 0, 0.9465, 0.25], ["O", "8f", -0.0118, 0.279, 0.077], ["O", "8f", 0.1805, 0.5118, 0.3334]], "relaxed_in": "r²SCAN", "starting_structure": "a calculated one from the Alexandria database"}, "ground_state": {"method": "r²SCAN", "program": "dft", "energy_above_hull_meV_per_atom": 39, "magnetic_order": "none"}, "notes_on_the_results": {"notes": ["Every transition is moved up by 1.71 eV, which makes the least direct gap 3.77 eV, as in HSE06. That is also its band gap.", "The transition across r²SCAN's least direct gap, at the zone-boundary point k = (0, 1, 0), is forbidden or nearly so: its Kane energy 2|p|²/m is under 0.01 eV. No transition at that point up to 3.0 eV higher has a mean Kane energy of 1 eV.", "Direct absorption that is under 1 per μm, but can still matter in a thick piece, begins at the least direct gap of 3.77 eV.", "Some polarisation reaches 1 per μm at 4.31 eV, and at 4.50 eV all of them do, a spread of 0.19 eV. The first polarisation lies along c and the last perpendicular to the bc plane, 88° apart.", "Up to 11 eV, the mean ε₂, smoothed by 0.1 eV, has peaks of 2.1 at 5.1 eV, 3.6 at 5.9 eV, 3.4 at 6.6 eV and 3.5 at 9.7 eV.", "Spin–orbit coupling, which is left out, narrows the least direct gap by 0.09 eV, and may move the onsets by as much.", "The remaining notes are on the crystal's structure and ground state.", "Learned potentials relaxed some other structures of this formula and put them higher, and DFT didn't calculate them, so one may still be lower."]}, "run_times": {"this_property": ["HSE06 single point with band energies (14 atoms, 45 k-points, bands at 8 k-points): 77 s on 16 vCPUs (AMD EPYC).", "r²SCAN single point with independent-particle optics (14 atoms, 64 k-points, 131 bands, k·p interpolation between the k-points): 84 s on 4 vCPUs (Intel Xeon).", "r²SCAN single point with independent-particle optics (14 atoms, 64 k-points, 1 k-point for the optics, 46 empty bands): 38 s on 4 vCPUs (Intel Xeon).", "Together these used 29 vCPU-minutes."]}}